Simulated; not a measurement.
{"subject": "Diffusion of one H adatom on bare TaC(100)", "series": ["Adatoms on bare TaC(100), in which the adatom changes", "H adatoms on bare faces of compounds and semiconductors, in which the substrate changes"], "substrate": "The cell has Ta₃₆C₃₆ and one adatom, in 9.45 × 9.45 Å at 90°, and is 22.2 Å high. The slab was cut from the bulk crystal, with 4 atomic layers. The lowest 2 are held at the bulk's places. Its lattice constants are r²SCAN+rVV10's. The clean slab was relaxed in each semilocal method, also from one random shake, which found nothing lower by over 0.02 eV.", "method": {"r²SCAN+rVV10": "Plane-wave PAW in the DFT code, with a cutoff of 510 eV (the middle of a smooth one), 4 × 4 k-points shifted off Γ, Gaussian smearing of 0.15 eV extrapolated to zero, and a dipole correction. Sites and saddles were run without spin, unless a test of each found a lower magnetic state. Each site and saddle is converged to 0.03 eV/Å on DFT's own forces, and each saddle's DFT curvature along its path is negative or nearly zero, unless a doubt says otherwise. Forces had an SCF tolerance of 1e-6 eV an atom, which is looser than the default. Each energy had the default, and the program's search for lower electronic states.", "rev-vdW-DF2": "Converged in the same way in the same cell, with a cutoff of 510 eV. Its points began at r²SCAN+rVV10's, and it had no search of its own for other sites or paths.", "RPBE": "Converged in the same way in the same cell, with a cutoff of 510 eV. Its points began at r²SCAN+rVV10's, and it had no search of its own for other sites or paths.", "search": "The learned potential PET-MAD-S v1.6.0, corrected to this case's 14 r²SCAN+rVV10 points, proposed the structures. From 6 unlike places it found 2 sites and traced 2 paths between sites. Exchange with the surface's atoms isn't covered. Every energy here is DFT's, but which sites a saddle joins, and the stability of each point in other directions, rest on that corrected potential.", "left_out": "The energies have no zero-point or thermal part, and no spin–orbit coupling. The cell is neutral, and the surface has no defects but those named."}, "known_errors": ["Against 87 measured barriers on flat faces, mostly of metals, r²SCAN+rVV10's median error is 26% (0.08 eV), more often too high than too low, which misses our mark of 20%. Between cases that share an adatom or a substrate and differ by over 0.1 eV, it has the right order in 169 of 186 pairs, with a mean error of 47% of the mean difference. The measurements have errors too, and those of different laboratories sometimes differ severalfold. Only 9 of them aren't on metals (Ge(001), Si(001), TiO2(110), graphene), and there the median error is 31% (0.09 eV), or 26% in PBEsol.", "Against 26 measured adsorption energies of metal atoms, nearly all on metals, r²SCAN+rVV10's median error is 26% (0.53 eV; always guessing the measured median gives 15%), and it binds too strongly in 21. That misses our mark of 10%.", "A harder search from other starts, begun on another potential, was made for 19 random cases of this sort (4 slower ones, on the less symmetric faces above all, had not ended, and may do worse). It changed 1 of 18 barriers by over 0.03 eV (+0.12 eV), and 3 more had a value in only one of the searches. Rearranged structures are only met by chance, and it met one over 0.1 eV below the usual search's lowest in 4 of those cases. In one its lowest site was 0.1 eV (3%) lower.", "Thicker or wider slabs of this sort weren't tried with an adatom."], "meanings": "An adsorption energy is from the clean slab and the free atom, and is negative where the atom binds. A barrier for hopping is the highest saddle on the lowest route that was found from the adatom's lowest site to a copy of it, less that site's energy. A structure counts as rearranged, and not as a site, if an atom of the slab has left its place, or if the adatom lies over 2 Å below where it would touch the slab from above (by covalent radii).", "energies_eV": {"barrier for hopping, in the easiest direction": {"r²SCAN+rVV10": 0.783, "rev-vdW-DF2": 0.678, "RPBE": 0.764}, "adsorption energy": {"r²SCAN+rVV10": -2.475, "rev-vdW-DF2": -2.465, "RPBE": -2.26}}, "agreement_between_methods": ["The barrier for hopping spans 0.105 eV among these 3 methods, or 14% of their mean size.", "The adsorption energy spans 0.215 eV among these 3 methods, or 9% of their mean size.", "They agree on the sign of each energy that more than one of them gives."], "rates_per_second": {"about": "At 25, 100, 250 and 400 °C, for crossing one copy of that saddle from the site that its barrier counts from, by transition-state theory with no tunnelling or recrossing. Every method takes r²SCAN+rVV10's prefactors, which treat the adatom alone, on a held slab, as a quantum harmonic oscillator. The prefactors haven't been checked against measurements, and an error of 0.1 eV in a barrier changes a rate 49-fold at 25 °C and 5.6-fold at 400 °C.", "hopping, in the easiest direction": {"prefactor": "6.0e13, 4.3e13, 3.0e13, 2.5e13 (from vibrations of 15.2, 15.2 and 51.4 THz at the site, and 22.7 and 29.1 THz across the saddle)", "r²SCAN+rVV10": "3.5e0, 1.1e3, 8.5e5, 3.4e7", "rev-vdW-DF2": "2.1e2, 3.0e4, 8.7e6, 2.1e8", "RPBE": "7.3e0, 2.1e3, 1.3e6, 4.7e7", "fastest_over_slowest": "60, 26, 10, 6.1"}}, "routes_in_r²SCAN+rVV10": {"barrier for hopping, in the easiest direction": "Routes of this height span the whole plane. On the corrected potential one of them has 1 move, of 3.1 Å, and advances by (3.1, 0.0) Å."}, "sites_and_saddles_in_r²SCAN+rVV10": {"lowest site": {"nearest_neighbours_A": "1 Ta at 1.81", "height_over_the_clean_slab's_outermost_atom_A": 1.82, "most_displaced_atom_of_the_slab": "Ta, by 0.19 Å", "adatom's_Bader_charge_e": -0.48, "adatom's_Hirshfeld_moment_muB": 0.0, "change_in_the_work_function_eV": 0.45, "atoms_around_the_adatom_A": "H 0.00 0.00 0.00; Ta 0.00 0.00 -1.81; C 1.58 1.58 -1.83; C 1.58 -1.58 -1.83; C -1.59 1.58 -1.83; C -1.59 -1.58 -1.83; Ta 3.15 0.00 -1.99; Ta 0.00 3.16 -1.99; Ta 0.00 -3.16 -1.99; Ta -3.16 0.00 -1.99; C 0.00 0.00 -4.09"}, "saddle of the hop": {"energy_over_the_lowest_site_eV": 0.783, "nearest_neighbours_A": "2 Ta at 2.12", "height_over_the_clean_slab's_outermost_atom_A": 1.39, "most_displaced_atom_of_the_slab": "C, by 0.14 Å", "adatom's_Bader_charge_e": -0.44, "adatom's_Hirshfeld_moment_muB": 0.0, "change_in_the_work_function_eV": 0.22, "adatom's_rough_share_of_the_motion_along_the_path": 0.88, "atoms_around_the_adatom_A": "H 0.00 0.00 0.00; Ta -1.53 0.00 -1.47; Ta 1.53 0.00 -1.47; C 0.00 -1.66 -1.51; C 0.00 1.66 -1.51; C -3.14 -1.57 -1.37; C -3.14 1.57 -1.37; C 3.14 1.57 -1.37; C 3.14 -1.57 -1.37; Ta 1.58 -3.16 -1.57; Ta -1.58 -3.16 -1.57; Ta -1.58 3.16 -1.57; Ta 1.58 3.16 -1.57; C -1.57 0.00 -3.60; C 1.57 0.00 -3.60; Ta 0.00 1.57 -3.70; Ta 0.00 -1.57 -3.70"}}, "clean_surface": {"work_function_eV": {"r²SCAN+rVV10": 3.59, "rev-vdW-DF2": 3.88, "RPBE": 3.41}, "top_layer's_d_band_centre_from_the_Fermi_level_eV": {"r²SCAN+rVV10": {"Ta": 0.7}}}, "free_atom": {"moment_muB": {"r²SCAN+rVV10": 1.0, "rev-vdW-DF2": 1.0, "RPBE": 1.0}}, "run_times": ["r²SCAN+rVV10 relaxation of a clean slab (72 atoms): 499 s on 16 vCPUs (AMD EPYC).", "search for sites and paths on the learned potential PET-MAD-S v1.6.0 (73 atoms): 56 s on 8 vCPUs (AMD EPYC).", "r²SCAN+rVV10 single points that steer the search in the DFT code, 2 runs (73 atoms): 247 to 983 s each on 16 vCPUs (Intel Xeon, Intel Xeon 6975P-C).", "search for sites and paths on the learned potential PET-MAD-S v1.6.0, corrected to the DFT points so far, 2 runs (73 atoms): 222 to 251 s each on 8 vCPUs (AMD EPYC).", "r²SCAN+rVV10 points that settle a minimum, and its search for lower states, in the DFT code (73 atoms): 660 s on 16 vCPUs (AMD EPYC).", "r²SCAN+rVV10 points that settle a saddle, and its search for lower states, in the DFT code (73 atoms): 870 s on 16 vCPUs (AMD EPYC).", "r²SCAN+rVV10 single point of a clean slab, with the search for lower states, in the DFT code (72 atoms): 464 s on 16 vCPUs (AMD EPYC).", "r²SCAN+rVV10 states of a free atom in the DFT code (1 atoms): 43 s on 8 vCPUs (AMD EPYC).", "r²SCAN+rVV10 single points for the adatom's vibrations in the DFT code, 2 runs (73 atoms): 562 to 596 s each on 16 vCPUs (AMD EPYC 9755).", "rev-vdW-DF2 relaxation of a clean slab, 2 runs (72 atoms): 44 to 298 s each on 16 vCPUs (AMD EPYC).", "rev-vdW-DF2 single point of a clean slab, with the search for lower states, in the DFT code (72 atoms): 810 s on 16 vCPUs (AMD EPYC 9755).", "rev-vdW-DF2 states of a free atom in the DFT code (1 atoms): 23 s on 8 vCPUs (AMD EPYC).", "rev-vdW-DF2 points that settle a minimum, and its search for lower states, in the DFT code (73 atoms): 638 s on 16 vCPUs (AMD EPYC).", "rev-vdW-DF2 points that settle a saddle, and its search for lower states, in the DFT code (73 atoms): 931 s on 16 vCPUs (Intel Xeon).", "RPBE relaxation of a clean slab, 2 runs (72 atoms): 25 to 300 s each on 16 vCPUs (AMD EPYC).", "RPBE single point of a clean slab, with the search for lower states, in the DFT code (72 atoms): 546 s on 16 vCPUs (Intel Xeon 6975P-C).", "RPBE states of a free atom in the DFT code (1 atoms): 10 s on 8 vCPUs (AMD EPYC).", "RPBE points that settle a minimum, and its search for lower states, in the DFT code (73 atoms): 1,396 s on 16 vCPUs (Intel Xeon).", "RPBE points that settle a saddle, and its search for lower states, in the DFT code (73 atoms): 432 s on 16 vCPUs (AMD EPYC)."]}